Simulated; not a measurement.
{"material": "amorphous SiO₂/largely crystalline HfO₂ with an oxide layer of Dy, at 10.9×10¹⁴ cations/cm²", "family": "thinner and thicker dipole layers between amorphous silica and largely crystalline hafnia", "design": {"dopant": "Dy", "codopant": null, "share": 50, "cations": 12}, "added_cations_1e14_per_cm2": {"Dy": 10.88}, "method": "Learned potentials made this structure. NEP89 quenched the two films, and PET-MAD relaxed them, and then, with every mass set to 25 u, melted the middle of the stack at 5000 K, held it at 3200 K for 4.5 ps, cooled it to 1400 K in 9 ps and then to 100 K, and relaxed it. r²SCAN in our DFT code at 500 eV (PAW, Γ point, dipole correction) then relaxed it for up to 12 steps, towards 0.12 eV/Å. Atoms tagged 0 stayed where the potentials put them, and those tagged 2 moved as one body. The undoped stacks' and crystalline oxides' values were calculated beforehand in our DFT code, with the same PAW files. A threshold shift is the vacuum step of a blank, which is the same stack with a layer of HfO₂, less this stack's. The learned potential is poor for open 4f shells, so it melted Y in place of Dy, and only the DFT relaxation tells the two apart. There Dy is trivalent, with its 4f electrons held in the core, so their levels are left out of the gap. The blank's layer has as many cations as this one. What HSE06 adds to the blank is taken from a blank with eight. No cell was tested for whether bonds still join the silica to the hafnia.", "check_against_measurements": "At this dose the method failed its check. With La, Al and Y, mean shifts from the blank were 0.37 V off, where predicting no shift gives 0.29, though the three came out in the measured order. From the stack with no layer, which wasn't the check's zero, they were 0.20 V off. The measured values were interpolated or scaled from other doses, and the other elements and quantities are unchecked at this one. Measured with Dy alone, in other stacks: about −0.25 V from a 1 nm cap, of which an unknown share reached the interface (Van Elshocht et al., Journal of Vacuum Science and Technology B 27, 209, 2009).", "limits": "There is no silicon channel, gate metal or fixed charge, and the layer was put at the interface by hand. The potentials have no explicit long-range electrostatics. PET-MAD's energies favour large dipoles more than r²SCAN's do, so it probably exaggerates differences between layers. The slab's free faces can set its gap. The melt's height is fixed by an assumed volume for each oxide, which the added thickness mostly repeats.", "note": "This is one small glass. Its step scatters from glass to glass by 0.6 to 1.2 V, depending on the layer, so only the mean of many is a prediction. A state's shares are as our DFT code divides it among the atoms, and another division would give other shares.", "caution": "Some of these results are doubtful; see the notes after them.", "zero_of_the_shifts": "The blank only adds HfO₂ to HfO₂, which should shift nothing, yet its vacuum step lies 0.41 ± 0.05 V from that of the stack with no layer, for an unknown cause. So the zero of these shifts is unsure by about that much, and those from the blank were mostly more negative than the measured ones.", "threshold_shift_of_all_cells_V": {"mean": -0.648, "standard_error": 0.07, "cells": 127, "mean_from_the_stack_with_no_layer": -0.243}, "r2SCAN": {"vacuum_step_hafnia_less_silica_eV": -0.396, "slab_gap_eV": 4.177, "highest_filled_state_shares": {"O": 0.94, "Si": 0.0, "Hf": 0.02, "Dy": 0.04}, "lowest_empty_state_shares": {"O": 0.68, "Si": 0.14, "Hf": 0.05, "Dy": 0.14}, "threshold_shift_V": -1.002, "largest_force_left_eV_per_angstrom": 0.081, "dopants": {"Dy": {"effective_coordination_number": 5.26, "oxygen_bond_angstrom": 2.264, "share_of_its_oxygens_on_Si": 0.38, "share_of_its_oxygens_on_Hf": 0.54}}, "Si_O_Si_bridges": 41, "oxygens_on_one_Si": 14, "O_O_bonds": 0}, "structure_from_the_learned_potentials": {"cell_angstrom": [10.5, 10.5, 31.0], "elements": "O Si O O O Si Si Si Si O O Si O O Si O O Si O O O Si O O O O O Si Si Si O O O O O Si O Si O Si O O O Si Si O O O Si Si O O Si O Si O O O O O O Si O O Si O O O O O O Si Hf O O Hf O Hf O Hf O O Hf O Hf O O O O O Hf Hf Hf O O Hf O O O Hf O Hf O Hf O O O O Hf Hf Hf Hf O Hf O O O Hf O O O O O Hf O Hf O O O O Hf O O O O Hf O O O O O Hf O O O O O Dy O O Dy O O O O Dy O Dy O O Dy Dy Dy Dy Dy O O Dy O O O Dy O Dy", "tags": "000101101000011110101101111000110100010111000001100111101000011001010111222211211122221111112221221122221111221112222112212122111112211121222211111111111111111111111111111111", "positions_angstrom": [[9.705, 2.914, 5.515], [5.353, 4.503, 6.926], [2.316, 9.972, 6.04], [6.029, 3.542, 10.847], [0.91, 6.389, 7.855], [7.964, 8.47, 12.253], [9.76, 0.386, 12.135], [0.956, 6.766, 6.256], [2.323, 8.507, 11.042], [6.154, 0.969, 8.121], [7.594, 1.298, 5.953], [10.492, 2.656, 8.665], [0.578, 3.699, 7.57], [6.087, 8.3, 9.521], [4.763, 2.601, 11.292], [1.6, 7.419, 10.114], [2.282, 9.952, 10.295], [9.18, 1.547, 6.291], [5.303, 10.345, 10.505], [6.654, 5.392, 6.546], [0.906, 3.729, 12.0], [8.469, 0.072, 17.204], [1.204, 1.643, 9.043], [6.238, 6.463, 14.7], [8.496, 7.699, 13.555], [1.737, 8.464, 12.483], [8.855, 4.549, 12.129], [7.882, 5.614, 7.552], [3.874, 9.891, 6.576], [2.011, 6.292, 9.041], [8.345, 10.052, 12.257], [6.517, 6.022, 10.383], [5.508, 2.968, 6.409], [2.56, 5.789, 12.396], [10.183, 0.298, 5.942], [0.75, 9.684, 6.505], [4.953, 0.424, 5.873], [7.319, 7.282, 9.707], [9.308, 1.839, 7.89], [2.219, 4.545, 11.486], [10.333, 0.053, 10.638], [3.401, 3.414, 11.796], [0.666, 5.363, 5.433], [6.073, 1.426, 6.555], [3.725, 6.947, 6.738], [9.153, 5.271, 6.707], [5.13, 4.514, 8.547], [2.138, 4.9, 9.878], [9.846, 3.438, 11.59], [10.303, 4.247, 6.248], [4.221, 5.457, 6.281], [9.863, 3.319, 9.974], [1.015, 0.081, 9.496], [5.25, 5.028, 16.826], [6.321, 4.581, 9.666], [3.804, 10.355, 8.14], [9.398, 1.985, 12.233], [2.442, 7.147, 5.802], [4.506, 8.368, 6.501], [0.769, 9.697, 8.138], [0.193, 8.203, 6.039], [5.385, 8.807, 10.881], [3.956, 8.133, 11.249], [7.91, 7.113, 8.202], [4.909, 0.551, 9.09], [8.72, 9.032, 16.654], [7.689, 4.542, 8.773], [4.333, 1.888, 9.881], [3.37, 6.848, 8.335], [0.093, 0.064, 13.47], [8.384, 7.82, 10.804], [5.687, 4.993, 15.268], [0.944, 6.604, 25.128], [0.936, 2.601, 23.56], [0.944, 5.127, 23.745], [4.442, 1.35, 25.141], [9.943, 1.396, 21.356], [3.511, 2.739, 14.161], [2.694, 5.453, 25.561], [0.957, 2.693, 21.474], [4.688, 8.764, 19.68], [8.054, 8.848, 19.867], [6.192, 4.013, 24.035], [6.194, 0.201, 25.567], [0.941, 1.346, 25.14], [7.94, 10.38, 23.746], [4.938, 0.82, 20.465], [2.716, 3.815, 21.913], [2.637, 1.009, 14.377], [2.634, 8.687, 17.872], [6.195, 4.998, 20.259], [4.251, 2.434, 21.338], [7.943, 6.602, 25.131], [4.439, 7.85, 23.553], [0.942, 10.382, 23.739], [9.635, 5.207, 19.822], [2.691, 2.643, 25.515], [7.938, 2.603, 23.555], [2.44, 1.502, 20.862], [9.478, 10.268, 20.313], [6.195, 7.892, 25.508], [7.942, 1.351, 25.139], [4.443, 10.378, 23.752], [2.692, 4.011, 24.039], [2.557, 5.093, 17.703], [5.305, 8.462, 16.835], [0.749, 3.853, 19.894], [5.136, 2.002, 12.763], [6.192, 9.264, 24.036], [9.692, 9.267, 24.025], [6.319, 10.017, 19.779], [0.772, 5.077, 16.478], [4.825, 2.339, 15.565], [4.443, 6.597, 25.136], [2.686, 7.895, 25.506], [9.685, 2.647, 25.517], [7.938, 7.852, 23.546], [0.962, 7.778, 21.341], [9.906, 5.088, 17.853], [9.694, 5.458, 25.559], [4.442, 5.126, 23.746], [9.656, 3.862, 21.932], [9.693, 7.898, 25.496], [4.436, 7.663, 21.411], [4.439, 2.599, 23.556], [2.691, 9.264, 24.031], [2.79, 9.066, 21.811], [7.017, 0.161, 17.965], [4.597, 6.204, 19.725], [6.216, 8.958, 21.821], [7.905, 7.535, 21.434], [9.694, 0.203, 25.557], [6.193, 5.451, 25.559], [9.655, 9.033, 21.938], [0.794, 9.335, 19.918], [8.106, 2.57, 21.447], [2.688, 0.201, 25.56], [7.752, 6.221, 19.788], [7.942, 5.13, 23.744], [0.945, 7.852, 23.542], [6.189, 2.644, 25.51], [9.691, 4.015, 24.04], [6.164, 3.514, 21.809], [4.473, 3.602, 19.694], [6.921, 3.992, 14.848], [3.436, 1.02, 17.793], [9.688, 0.222, 18.308], [0.604, 1.396, 15.226], [2.095, 3.281, 15.674], [10.096, 4.421, 15.018], [2.971, 10.232, 19.584], [0.675, 7.014, 16.031], [4.349, 4.795, 14.318], [0.802, 6.663, 19.569], [3.2, 8.155, 14.858], [3.786, 10.069, 16.082], [6.275, 8.439, 12.212], [0.465, 8.551, 17.728], [6.15, 6.336, 21.762], [7.937, 3.753, 19.872], [1.036, 8.585, 14.448], [2.542, 5.146, 19.964], [3.811, 3.164, 17.408], [8.495, 5.356, 14.031], [4.06, 6.901, 13.42], [9.704, 6.546, 21.48], [7.64, 0.803, 20.68], [4.077, 7.052, 17.718], [5.89, 10.252, 14.883], [1.06, 10.018, 16.091], [8.599, 1.118, 15.931], [6.905, 8.502, 15.509], [2.652, 6.611, 21.527], [6.712, 1.667, 14.614]]}, "structure_after_r2SCAN": {"cell_angstrom": [10.5, 10.5, 31.0], "elements": "O Si O O O Si Si Si Si O O Si O O Si O O Si O O O Si O O O O O Si Si Si O O O O O Si O Si O Si O O O Si Si O O O Si Si O O Si O Si O O O O O O Si O O Si O O O O O O Si Hf O O Hf O Hf O Hf O O Hf O Hf O O O O O Hf Hf Hf O O Hf O O O Hf O Hf O Hf O O O O Hf Hf Hf Hf O Hf O O O Hf O O O O O Hf O Hf O O O O Hf O O O O Hf O O O O O Hf O O O O O Dy O O Dy O O O O Dy O Dy O O Dy Dy Dy Dy Dy O O Dy O O O Dy O Dy", "tags": "000101101000011110101101111000110100010111000001100111101000011001010111222211211122221111112221221122221111221112222112212122111112211121222211111111111111111111111111111111", "positions_angstrom": [[9.705, 2.914, 5.515], [5.353, 4.503, 6.926], [2.316, 9.972, 6.04], [6.017, 3.581, 10.823], [0.91, 6.389, 7.855], [7.963, 8.504, 12.176], [9.611, 0.441, 11.968], [0.956, 6.766, 6.256], [2.38, 8.52, 10.996], [6.154, 0.969, 8.121], [7.594, 1.298, 5.953], [10.492, 2.656, 8.665], [0.578, 3.699, 7.57], [6.149, 8.392, 9.467], [4.732, 2.642, 11.196], [1.598, 7.434, 10.109], [2.219, 9.984, 10.325], [9.18, 1.547, 6.291], [5.264, 10.371, 10.521], [6.654, 5.392, 6.546], [0.866, 3.614, 11.936], [8.388, 0.22, 16.774], [1.204, 1.643, 9.043], [6.111, 6.57, 14.557], [8.609, 7.774, 13.444], [2.027, 8.45, 12.521], [8.85, 4.649, 12.037], [7.882, 5.614, 7.552], [3.874, 9.891, 6.576], [2.011, 6.292, 9.041], [8.211, 10.109, 12.11], [6.484, 6.081, 10.334], [5.508, 2.968, 6.409], [2.348, 5.76, 12.366], [10.183, 0.298, 5.942], [0.75, 9.684, 6.505], [4.953, 0.424, 5.873], [7.328, 7.323, 9.683], [9.308, 1.839, 7.89], [2.123, 4.518, 11.433], [10.194, 0.084, 10.488], [3.37, 3.456, 11.685], [0.666, 5.363, 5.433], [6.073, 1.426, 6.555], [3.725, 6.947, 6.738], [9.153, 5.271, 6.707], [5.13, 4.514, 8.547], [2.084, 4.884, 9.833], [9.78, 3.474, 11.538], [10.303, 4.247, 6.248], [4.221, 5.457, 6.281], [9.836, 3.368, 9.922], [0.975, 0.09, 9.48], [5.155, 5.068, 16.618], [6.323, 4.621, 9.655], [3.804, 10.355, 8.14], [9.25, 2.028, 12.12], [2.442, 7.147, 5.802], [4.506, 8.368, 6.501], [0.769, 9.697, 8.138], [0.193, 8.203, 6.039], [5.41, 8.821, 10.833], [3.995, 8.085, 11.07], [7.91, 7.113, 8.202], [4.909, 0.551, 9.09], [8.62, 9.153, 16.309], [7.689, 4.542, 8.773], [4.32, 1.917, 9.798], [3.37, 6.848, 8.335], [0.026, 0.048, 13.209], [8.421, 7.836, 10.752], [5.605, 5.067, 15.062], [0.739, 6.872, 24.649], [0.73, 2.87, 23.081], [0.738, 5.395, 23.266], [4.236, 1.618, 24.662], [9.722, 1.657, 20.873], [3.388, 2.8, 13.952], [2.488, 5.722, 25.082], [0.764, 2.916, 21.002], [4.479, 9.06, 19.303], [7.852, 9.092, 19.379], [5.986, 4.281, 23.555], [5.988, 0.47, 25.088], [0.735, 1.615, 24.661], [7.734, 10.649, 23.267], [4.763, 1.109, 19.971], [2.501, 4.072, 21.444], [2.53, 1.064, 14.09], [2.406, 8.803, 17.576], [5.968, 5.263, 19.75], [4.055, 2.671, 20.902], [7.737, 6.871, 24.652], [4.233, 8.119, 23.074], [0.736, 10.65, 23.26], [9.404, 5.388, 19.439], [2.485, 2.912, 25.036], [7.732, 2.872, 23.076], [2.25, 1.73, 20.446], [9.264, 10.517, 19.862], [5.989, 8.161, 25.029], [7.736, 1.62, 24.66], [4.238, 10.646, 23.273], [2.486, 4.28, 23.56], [2.356, 5.215, 17.29], [5.134, 8.686, 16.658], [0.575, 4.063, 19.423], [5.084, 2.011, 12.632], [5.986, 9.533, 23.557], [9.486, 9.536, 23.546], [6.107, 10.263, 19.283], [0.573, 5.078, 16.2], [4.704, 2.41, 15.346], [4.237, 6.866, 24.657], [2.48, 8.164, 25.027], [9.479, 2.916, 25.038], [7.732, 8.121, 23.067], [0.736, 8.007, 20.9], [9.622, 5.175, 17.464], [9.488, 5.726, 25.08], [4.236, 5.395, 23.266], [9.437, 4.127, 21.422], [9.487, 8.167, 25.017], [4.231, 7.91, 20.943], [4.233, 2.868, 23.076], [2.485, 9.532, 23.552], [2.579, 9.326, 21.364], [6.9, 0.38, 17.439], [4.361, 6.471, 19.238], [6.04, 9.222, 21.344], [7.689, 7.791, 20.959], [9.488, 0.472, 25.077], [5.987, 5.72, 25.08], [9.428, 9.289, 21.471], [0.576, 9.544, 19.504], [7.878, 2.81, 20.968], [2.482, 0.47, 25.08], [7.563, 6.461, 19.325], [7.736, 5.399, 23.264], [0.739, 8.121, 23.063], [5.984, 2.912, 25.031], [9.485, 4.283, 23.561], [5.952, 3.782, 21.332], [4.234, 3.852, 19.275], [6.837, 4.082, 14.619], [3.19, 1.136, 17.411], [9.583, 0.446, 17.868], [0.469, 1.478, 14.923], [1.996, 3.314, 15.396], [10.002, 4.177, 14.775], [2.737, 10.419, 19.216], [0.308, 6.97, 15.671], [4.268, 4.852, 14.119], [0.557, 6.873, 19.104], [2.986, 7.931, 14.955], [3.528, 10.168, 15.791], [6.288, 8.41, 12.15], [0.254, 8.611, 17.435], [5.936, 6.587, 21.267], [7.703, 3.98, 19.4], [0.735, 8.563, 14.212], [2.353, 5.385, 19.542], [3.641, 3.283, 17.109], [8.486, 5.404, 13.973], [3.848, 6.952, 13.326], [9.49, 6.794, 21.045], [7.435, 1.048, 20.178], [3.761, 7.171, 17.126], [5.682, 10.297, 14.559], [0.946, 10.036, 15.737], [8.562, 1.189, 15.459], [6.705, 8.623, 15.328], [2.433, 6.874, 21.075], [6.554, 1.718, 14.4]]}, "notes_on_the_results": {"known_limit": "Where our DFT code holds a lanthanide's 4f shell in the core, it uses pslibrary's PAW files with an added f projector. That projector was set by agreement with VASP, so a repeat in VASP isn't wholly independent. "}, "run_times": ["melt and quench of 2 cells with the learned potential PET-MAD, 64 runs (174 atoms): 2,479 to 5,408 s each on 4 vCPUs (AMD EPYC, Intel Xeon).", "r²SCAN relaxation in our DFT code, 127 runs (174 atoms): 151 to 1,354 s each on 16 vCPUs (AMD EPYC, Intel Xeon).", "HSE06 single point in our DFT code, 4 runs (174 atoms): 646 to 1,273 s each on 16 vCPUs (AMD EPYC, Intel Xeon)."]}